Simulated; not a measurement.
{"series": "Ions by the loss of I from InMeₙI, in the gas", "what_changes": "the number of Me ligands, n", "about": "These values are gathered from the members' own records, and the series may have further members that aren't given here. A pair of members is compared in the methods that have both. The methods disagree on it if two put it in opposite orders, each by more than any stated margin, and it's otherwise too close to tell if one is within that margin. Signs are counted likewise. A percentage is null where the mean size is within the margin. Agreement between methods doesn't show that they're right.", "quantities": [{"quantity": "the threshold at 0 K of dissociative attachment, with the electron on what is lost, in eV", "methods_and_checks": ["A threshold is the least energy that an electron has to bring for the parts at rest, with no barrier or resonance calculated, and a negative one means that the step gives out energy. Single points in PySCF, in a triple-zeta basis with diffuse functions (quadruple zeta for CCSD(T)), on ωB97X-D3(BJ) structures, with a shared spin–orbit shift and, unless the value is vertical, zero-point energy. A member may never have been made. Each ion has the lowest form that any start reached. Other isomers weren't searched for, and may lie lower. Thresholds of attachment aren't checked against measurements."], "members": [{"member": "e⁻ + InI → In + I⁻", "ωB97M-V": 0.19, "PBE0-D3(BJ)": 0.27, "r²SCAN-D4": 0.26, "B2GP-PLYP-D3(BJ)": 0.4, "CCSD(T)": 0.2}, {"member": "e⁻ + InMeI → InMe + I⁻", "ωB97M-V": -1.34, "PBE0-D3(BJ)": -1.18, "r²SCAN-D4": -1.12, "B2GP-PLYP-D3(BJ)": -1.22, "CCSD(T)": -1.39}, {"member": "e⁻ + InMe2I → InMe2 + I⁻", "ωB97M-V": 0.21, "PBE0-D3(BJ)": 0.22, "r²SCAN-D4": 0.15, "B2GP-PLYP-D3(BJ)": 0.32, "CCSD(T)": 0.22}], "agreement": {"margin": 0.05, "all methods": {"on_each_member's_sign": {"agree": 3, "disagree": 0}, "on_each_pair's_order": {"agree": 2, "disagree": 0, "too_close_to_tell": 1}}, "PBE0-D3(BJ) against ωB97M-V": {"on_each_member's_sign": {"agree": 3, "disagree": 0}, "on_each_pair's_order": {"agree": 2, "disagree": 0, "too_close_to_tell": 1}, "mean_difference": 0.0833, "mean_absolute_difference_as_percent_of_the_mean_size": 14.4, "mean_absolute_difference_in_changes_between_members_as_percent_of_their_mean_size": 9.7}, "r²SCAN-D4 against ωB97M-V": {"on_each_member's_sign": {"agree": 3, "disagree": 0}, "on_each_pair's_order": {"agree": 2, "disagree": 0, "too_close_to_tell": 1}, "mean_difference": 0.0767, "mean_absolute_difference_as_percent_of_the_mean_size": 20.1, "mean_absolute_difference_in_changes_between_members_as_percent_of_their_mean_size": 18.1}, "B2GP-PLYP-D3(BJ) against ωB97M-V": {"on_each_member's_sign": {"agree": 3, "disagree": 0}, "on_each_pair's_order": {"agree": 2, "disagree": 0, "too_close_to_tell": 1}, "mean_difference": 0.147, "mean_absolute_difference_as_percent_of_the_mean_size": 25.3, "mean_absolute_difference_in_changes_between_members_as_percent_of_their_mean_size": 6.5}, "CCSD(T) against ωB97M-V": {"on_each_member's_sign": {"agree": 3, "disagree": 0}, "on_each_pair's_order": {"agree": 2, "disagree": 0, "too_close_to_tell": 1}, "mean_difference": -0.01, "mean_absolute_difference_as_percent_of_the_mean_size": 4.0, "mean_absolute_difference_in_changes_between_members_as_percent_of_their_mean_size": 3.9}}}, {"quantity": "the threshold at 0 K of dissociative ionisation, in eV", "methods_and_checks": ["A threshold is the least energy that an electron has to bring for the parts at rest, with no barrier or resonance calculated, and a negative one means that the step gives out energy. Single points in PySCF, in a triple-zeta basis with diffuse functions (quadruple zeta for CCSD(T)), on ωB97X-D3(BJ) structures, with a shared spin–orbit shift and, unless the value is vertical, zero-point energy. A member may never have been made. Each ion has the lowest form that any start reached. Other isomers weren't searched for, and may lie lower. The check that follows covers only the members that are marked as within it. On 16 measured thresholds of dissociative ionisation (of halomethanes, three hydrides and three carbonyls), ωB97M-V is off by a mean of 0.25 eV (2.1%), which passes the limit of 3% that was set beforehand, as do its trends."], "members": [{"member": "e⁻ + InI → In⁺ + I + 2 e⁻", "ωB97M-V": 8.88, "PBE0-D3(BJ)": 9.06, "r²SCAN-D4": 9.17, "B2GP-PLYP-D3(BJ)": 9.05, "CCSD(T)": 8.89}, {"member": "e⁻ + InMeI → InMe⁺ + I + 2 e⁻", "ωB97M-V": 8.99, "PBE0-D3(BJ)": 9.08, "r²SCAN-D4": 9.14, "B2GP-PLYP-D3(BJ)": 9.01, "CCSD(T)": 8.97}, {"member": "e⁻ + InMe2I → InMe2⁺ + I + 2 e⁻", "ωB97M-V": 8.95, "PBE0-D3(BJ)": 9.0, "r²SCAN-D4": 9.05, "B2GP-PLYP-D3(BJ)": 9.02, "CCSD(T)": 9.01}], "agreement": {"margin": 0.05, "all methods": {"on_each_member's_sign": {"agree": 3, "disagree": 0}, "on_each_pair's_order": {"agree": 0, "disagree": 1, "too_close_to_tell": 2}}, "PBE0-D3(BJ) against ωB97M-V": {"on_each_member's_sign": {"agree": 3, "disagree": 0}, "on_each_pair's_order": {"agree": 0, "disagree": 1, "too_close_to_tell": 2}, "mean_difference": 0.107, "mean_absolute_difference_as_percent_of_the_mean_size": 1.2, "mean_absolute_difference_in_changes_between_members_as_percent_of_their_mean_size": 118.2}, "r²SCAN-D4 against ωB97M-V": {"on_each_member's_sign": {"agree": 3, "disagree": 0}, "on_each_pair's_order": {"agree": 0, "disagree": 1, "too_close_to_tell": 2}, "mean_difference": 0.18, "mean_absolute_difference_as_percent_of_the_mean_size": 2.0, "mean_absolute_difference_in_changes_between_members_as_percent_of_their_mean_size": 172.7}, "B2GP-PLYP-D3(BJ) against ωB97M-V": {"on_each_member's_sign": {"agree": 3, "disagree": 0}, "on_each_pair's_order": {"agree": 0, "disagree": 0, "too_close_to_tell": 3}, "mean_difference": 0.0867, "mean_absolute_difference_as_percent_of_the_mean_size": 1.0, "mean_absolute_difference_in_changes_between_members_as_percent_of_their_mean_size": 136.4}, "CCSD(T) against ωB97M-V": {"on_each_member's_sign": {"agree": 3, "disagree": 0}, "on_each_pair's_order": {"agree": 2, "disagree": 0, "too_close_to_tell": 1}, "mean_difference": 0.0167, "mean_absolute_difference_as_percent_of_the_mean_size": 0.3, "mean_absolute_difference_in_changes_between_members_as_percent_of_their_mean_size": 72.7}}}, {"quantity": "the threshold at 0 K of dissociative attachment, with the electron on what remains, in eV", "methods_and_checks": ["A threshold is the least energy that an electron has to bring for the parts at rest, with no barrier or resonance calculated, and a negative one means that the step gives out energy. Single points in PySCF, in a triple-zeta basis with diffuse functions (quadruple zeta for CCSD(T)), on ωB97X-D3(BJ) structures, with a shared spin–orbit shift and, unless the value is vertical, zero-point energy. A member may never have been made. Each ion has the lowest form that any start reached. Other isomers weren't searched for, and may lie lower. Thresholds of attachment aren't checked against measurements."], "members": [{"member": "e⁻ + InI → In⁻ + I", "note": "One determinant may give only part of the spin–orbit lowering of the free In⁻, so thresholds that produce it may be too high.", "ωB97M-V": 2.87, "PBE0-D3(BJ)": 2.87, "r²SCAN-D4": 2.81, "B2GP-PLYP-D3(BJ)": 3.08, "CCSD(T)": 2.84}, {"member": "e⁻ + InMeI → InMe⁻ + I", "ωB97M-V": 1.48, "PBE0-D3(BJ)": 1.57, "r²SCAN-D4": 1.59, "B2GP-PLYP-D3(BJ)": 1.59, "CCSD(T)": 1.4}, {"member": "e⁻ + InMe2I → InMe2⁻ + I", "ωB97M-V": 1.9, "PBE0-D3(BJ)": 2.04, "r²SCAN-D4": 1.98, "B2GP-PLYP-D3(BJ)": 2.0, "CCSD(T)": 1.83}], "agreement": {"margin": 0.05, "all methods": {"on_each_member's_sign": {"agree": 3, "disagree": 0}, "on_each_pair's_order": {"agree": 3, "disagree": 0}}, "PBE0-D3(BJ) against ωB97M-V": {"on_each_member's_sign": {"agree": 3, "disagree": 0}, "on_each_pair's_order": {"agree": 3, "disagree": 0}, "mean_difference": 0.0767, "mean_absolute_difference_as_percent_of_the_mean_size": 3.7, "mean_absolute_difference_in_changes_between_members_as_percent_of_their_mean_size": 10.1}, "r²SCAN-D4 against ωB97M-V": {"on_each_member's_sign": {"agree": 3, "disagree": 0}, "on_each_pair's_order": {"agree": 3, "disagree": 0}, "mean_difference": 0.0433, "mean_absolute_difference_as_percent_of_the_mean_size": 4.0, "mean_absolute_difference_in_changes_between_members_as_percent_of_their_mean_size": 12.2}, "B2GP-PLYP-D3(BJ) against ωB97M-V": {"on_each_member's_sign": {"agree": 3, "disagree": 0}, "on_each_pair's_order": {"agree": 3, "disagree": 0}, "mean_difference": 0.14, "mean_absolute_difference_as_percent_of_the_mean_size": 6.7, "mean_absolute_difference_in_changes_between_members_as_percent_of_their_mean_size": 7.9}, "CCSD(T) against ωB97M-V": {"on_each_member's_sign": {"agree": 3, "disagree": 0}, "on_each_pair's_order": {"agree": 3, "disagree": 0}, "mean_difference": -0.06, "mean_absolute_difference_as_percent_of_the_mean_size": 2.9, "mean_absolute_difference_in_changes_between_members_as_percent_of_their_mean_size": 3.6}}}]}